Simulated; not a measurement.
{"material": "amorphous TiO₂ on InAs", "family": "amorphous insulators on silicon, germanium and other cubic channels", "design": {"channel": "InAs", "host": "Ti", "guest": null, "share": 0.1, "nitrogen": 0}, "what": "one periodic stack of amorphous TiO₂ and InAs(001), with two interfaces", "formula": "In48Ti52As40O116", "method": "A stack is periodic, with two abrupt interfaces on InAs(001), and has no native oxide, interlayer, hydrogen or fixed charge. Both of the channel's faces end in In. The insulator has just enough extra anions to take the electrons of the faces' cut bonds. The insulator was melted and quenched between the faces by the learned potential PET-MAD, with every mass set to 25 u, under restraints that keep the channel whole, its back bonds free of anions, the anions apart and the film unpolarised. Then r²SCAN relaxed it for up to about eight steps at one k-point, with the channel's inner planes held, and lined up the two sides by the potentials at their atoms. The insulator's edges are medians over 6 cells of the glass alone, which PET-MAD quenched and r²SCAN relaxed. They are from PBE0 with 1/ε∞ of exact exchange, in one snapshot of PET-MAD's zero-point and 300 K vibrations. The channel's edges are HSE06's at r²SCAN's lattice, with the valence edge raised as spin–orbit coupling raises r²SCAN's. The code is our DFT code, but for the channel's lattice and spin–orbit shift and the glass's ε∞, which are VASP's.", "check_against_measurements": {"summary": "This method failed its check, against internal photoemission from one group on 12 channels and photoemission from seven groups on silicon. Between channels, a change in the insulator's conduction edge over the channel's valence edge was 0.68 eV off (root mean square), where 0.5 was allowed and predicting no change gives 0.70. A change of insulator was 0.69 eV off for electrons, against 0.64, and 0.87 for holes, against 0.92. Without silica, both were about twice as far off as predicting no change. Against internal photoemission, the conduction edges of insulators other than silica lay 0.5 eV too low on silicon, on average, and 0.5 eV too high on germanium. Barriers for holes were 0.7 eV too high on average, and Al₂O₃'s and HfO₂'s on silicon 0.9 to 2.3 eV too high. Nine of the alloy channels weren't compared, SiGe among them. The channel's gap, which the barrier for electrons subtracts, is unchecked, as are the density, the permittivity and the bonds.", "properties": {}}, "caveats": ["The potential feels no long-range field, and it sets where the ions near the interface end up, and so the interface's dipole. Melting eight pairs again in r²SCAN moved their mean barriers by up to 0.7 eV, and the standard errors leave that out.", "A stack has a gap if r²SCAN gives it over 0.3 eV at its one k-point. The others are averaged in, and the mean is unsound if they are the majority.", "By our own rule, a cell is partly crystallised if its cations' strongest Bragg peak is over half a perfect crystal's. Glassy ones have 0.15 to 0.4 of it, and some lie between.", "The hybrid's gaps of these glasses can miss those of real films by about 2 eV either way. Silica's is 9.9 eV against a measured 8.9 (Afanas'ev and Stesmans, 2000)."], "this_stack": {"electron_barrier_ev": 2.059, "hole_barrier_ev": 2.366, "r2scan_gap_at_one_k_point_ev": 1.308}, "mean_of_all_stacks": {"electron_barrier_ev": 1.914, "hole_barrier_ev": 2.511, "percent_with_a_gap": 100.0}, "partly_crystallised": false, "strongest_bragg_peak_of_the_cations": 0.148, "mean_atom_of_the_channel_faces": {"bonds_to_insulator_anions": 2.5, "bonds_to_insulator_cations": 0.375, "bonds_along_the_face": 0.0, "share_with_under_four_bonds": 0.0}, "largest_force_left_ev_angstrom": 0.173, "quench_ps": 14.7, "structure_from_learned_potential": {"lattice_angstrom": [[12.219, 0.0, 0.0], [0.0, 12.219, 0.0], [0.0, 0.0, 31.331]], "sites_fractional": [["In", 0.0194, 0.9962, 0.483], ["In", 0.2756, 0.2866, 0.4866], ["In", 0.0306, 0.5347, 0.4834], ["In", 0.2719, 0.7523, 0.4922], ["In", 0.4779, 0.0093, 0.5041], ["In", 0.7235, 0.1975, 0.4872], ["In", 0.5184, 0.5116, 0.4924], ["In", 0.736, 0.7623, 0.4863], ["As", 0.128, 0.3839, 0.4386], ["As", 0.3778, 0.1308, 0.4431], ["As", 0.1371, 0.8632, 0.4369], ["As", 0.3887, 0.6261, 0.4394], ["As", 0.6351, 0.372, 0.4443], ["As", 0.8764, 0.1147, 0.4383], ["As", 0.6146, 0.8966, 0.4425], ["As", 0.8761, 0.6386, 0.441], ["In", 0.0002, 0.2515, 0.3911], ["In", 0.2533, 0.0051, 0.3913], ["In", 0.0015, 0.7525, 0.3887], ["In", 0.2581, 0.5069, 0.39], ["In", 0.5049, 0.2531, 0.3921], ["In", 0.7464, 0.9956, 0.389], ["In", 0.5057, 0.7579, 0.3913], ["In", 0.7531, 0.5015, 0.3924], ["As", 0.125, 0.125, 0.3412], ["As", 0.375, 0.375, 0.3412], ["As", 0.125, 0.625, 0.3412], ["As", 0.375, 0.875, 0.3412], ["As", 0.625, 0.125, 0.3412], ["As", 0.875, 0.375, 0.3412], ["As", 0.625, 0.625, 0.3412], ["As", 0.875, 0.875, 0.3412], ["In", 0.0, 0.0, 0.2925], ["In", 0.25, 0.25, 0.2925], ["In", 0.0, 0.5, 0.2925], ["In", 0.25, 0.75, 0.2925], ["In", 0.5, 0.0, 0.2925], ["In", 0.75, 0.25, 0.2925], ["In", 0.5, 0.5, 0.2925], ["In", 0.75, 0.75, 0.2925], ["As", 0.125, 0.375, 0.2437], ["As", 0.375, 0.125, 0.2437], ["As", 0.125, 0.875, 0.2437], ["As", 0.375, 0.625, 0.2437], ["As", 0.625, 0.375, 0.2437], ["As", 0.875, 0.125, 0.2437], ["As", 0.625, 0.875, 0.2437], ["As", 0.875, 0.625, 0.2437], ["In", 0.0, 0.25, 0.195], ["In", 0.25, 0.0, 0.195], ["In", 0.0, 0.75, 0.195], ["In", 0.25, 0.5, 0.195], ["In", 0.5, 0.25, 0.195], ["In", 0.75, 0.0, 0.195], ["In", 0.5, 0.75, 0.195], ["In", 0.75, 0.5, 0.195], ["As", 0.125, 0.125, 0.1462], ["As", 0.375, 0.375, 0.1462], ["As", 0.125, 0.625, 0.1462], ["As", 0.375, 0.875, 0.1462], ["As", 0.625, 0.125, 0.1462], ["As", 0.875, 0.375, 0.1462], ["As", 0.625, 0.625, 0.1462], ["As", 0.875, 0.875, 0.1462], ["In", 0.0071, 0.9938, 0.097], ["In", 0.2503, 0.2495, 0.0986], ["In", 0.9963, 0.5038, 0.0975], ["In", 0.2479, 0.75, 0.0992], ["In", 0.5057, 0.9983, 0.095], ["In", 0.7519, 0.2457, 0.0986], ["In", 0.5015, 0.4982, 0.0973], ["In", 0.7524, 0.7491, 0.0971], ["As", 0.1205, 0.3743, 0.0524], ["As", 0.3776, 0.1301, 0.0501], ["As", 0.1154, 0.8525, 0.0485], ["As", 0.3784, 0.6339, 0.0496], ["As", 0.6164, 0.359, 0.0504], ["As", 0.885, 0.1291, 0.052], ["As", 0.6393, 0.8747, 0.0435], ["As", 0.8768, 0.6293, 0.0461], ["In", 0.0089, 0.2469, 0.9989], ["In", 0.2535, 0.9841, 0.0125], ["In", 0.9675, 0.7664, 0.9868], ["In", 0.2585, 0.4928, 0.0095], ["In", 0.4746, 0.2698, 0.9945], ["In", 0.7899, 0.9925, 0.0002], ["In", 0.5064, 0.7481, 0.9978], ["In", 0.735, 0.4999, 0.0094], ["O", 0.8746, 0.406, 0.6015], ["O", 0.974, 0.8519, 0.6367], ["O", 0.5753, 0.2054, 0.6956], ["Ti", 0.7628, 0.3915, 0.6341], ["O", 0.2552, 0.2726, 0.6271], ["O", 0.6387, 0.7113, 0.7989], ["O", 0.1401, 0.5986, 0.8554], ["O", 0.4736, 0.8995, 0.8103], ["Ti", 0.805, 0.1537, 0.907], ["Ti", 0.4442, 0.1447, 0.7041], ["O", 0.8106, 0.2605, 0.6713], ["Ti", 0.6253, 0.3492, 0.7967], ["O", 0.3561, 0.6649, 0.5494], ["O", 0.5032, 0.1487, 0.9467], ["O", 0.161, 0.5735, 0.774], ["Ti", 0.4494, 0.7854, 0.5631], ["O", 0.5391, 0.0277, 0.7365], ["O", 0.4179, 0.8462, 0.5089], ["O", 0.3844, 0.1244, 0.7645], ["Ti", 0.7419, 0.1399, 0.812], ["O", 0.9514, 0.1512, 0.9373], ["Ti", 0.3003, 0.5214, 0.5595], ["O", 0.8958, 0.8924, 0.7174], ["O", 0.1097, 0.1428, 0.4952], ["O", 0.2021, 0.4688, 0.6876], ["O", 0.385, 0.4869, 0.6037], ["Ti", 0.0709, 0.6464, 0.5678], ["O", 0.7589, 0.1, 0.5428], ["O", 0.0816, 0.7005, 0.9459], ["Ti", 0.5674, 0.5148, 0.9337], ["O", 0.1202, 0.2916, 0.9457], ["Ti", 0.7019, 0.6078, 0.8357], ["O", 0.4078, 0.9158, 0.9859], ["Ti", 0.0276, 0.4091, 0.5908], ["O", 0.3748, 0.5651, 0.7271], ["Ti", 0.9839, 0.2409, 0.6888], ["O", 0.7029, 0.348, 0.7395], ["O", 0.2796, 0.7568, 0.7883], ["O", 0.6496, 0.6379, 0.5163], ["O", 0.8916, 0.3055, 0.8947], ["O", 0.8111, 0.7452, 0.9549], ["O", 0.0192, 0.7523, 0.7891], ["O", 0.1471, 0.3671, 0.8741], ["Ti", 0.6421, 0.721, 0.733], ["O", 0.6689, 0.2166, 0.8875], ["Ti", 0.505, 0.0512, 0.7942], ["O", 0.9848, 0.5214, 0.5479], ["Ti", 0.2453, 0.3579, 0.9266], ["O", 0.0223, 0.6128, 0.6243], ["O", 0.9155, 0.8525, 0.8885], ["O", 0.0462, 0.3382, 0.6502], ["O", 0.3461, 0.2633, 0.9004], ["O", 0.5483, 0.3595, 0.9394], ["O", 0.7869, 0.8636, 0.5393], ["O", 0.1259, 0.8139, 0.8536], ["Ti", 0.4521, 0.006, 0.9415], ["O", 0.4522, 0.6713, 0.8387], ["O", 0.533, 0.9259, 0.6623], ["Ti", 0.932, 0.316, 0.7986], ["O", 0.5743, 0.5656, 0.9881], ["O", 0.9845, 0.7633, 0.5533], ["O", 0.552, 0.7022, 0.5932], ["O", 0.6163, 0.0751, 0.6075], ["Ti", 0.0486, 0.0271, 0.9465], ["Ti", 0.1025, 0.5858, 0.914], ["O", 0.1577, 0.6296, 0.5168], ["O", 0.0177, 0.2177, 0.8294], ["O", 0.3327, 0.2581, 0.7096], ["O", 0.5704, 0.1736, 0.5164], ["O", 0.5177, 0.704, 0.9334], ["Ti", 0.8865, 0.9693, 0.6677], ["Ti", 0.7219, 0.203, 0.7114], ["O", 0.812, 0.474, 0.6841], ["O", 0.5606, 0.483, 0.5557], ["O", 0.1989, 0.0554, 0.5931], ["Ti", 0.0694, 0.7269, 0.6543], ["O", 0.1651, 0.4897, 0.5841], ["O", 0.5997, 0.1984, 0.7947], ["O", 0.1524, 0.7675, 0.6028], ["O", 0.7448, 0.0646, 0.9447], ["Ti", 0.8021, 0.7611, 0.8993], ["Ti", 0.1191, 0.092, 0.822], ["O", 0.1943, 0.3513, 0.7755], ["O", 0.6168, 0.5642, 0.7186], ["O", 0.0099, 0.9896, 0.8217], ["O", 0.3138, 0.4754, 0.8319], ["Ti", 0.4894, 0.4771, 0.7182], ["O", 0.6567, 0.3032, 0.6011], ["Ti", 0.9773, 0.8561, 0.8354], ["Ti", 0.0454, 0.2516, 0.8914], ["Ti", 0.4292, 0.7641, 0.791], ["O", 0.2421, 0.0015, 0.8421], ["O", 0.0258, 0.0056, 0.5522], ["O", 0.4295, 0.0813, 0.5669], ["O", 0.7443, 0.039, 0.6861], ["O", 0.9425, 0.2974, 0.7413], ["O", 0.3222, 0.0284, 0.9148], ["O", 0.9755, 0.5155, 0.9217], ["O", 0.5317, 0.9209, 0.9081], ["Ti", 0.9093, 0.7594, 0.7437], ["O", 0.5312, 0.3666, 0.8502], ["O", 0.6594, 0.5029, 0.6226], ["O", 0.4215, 0.5076, 0.9082], ["Ti", 0.2318, 0.8986, 0.8857], ["O", 0.0405, 0.2809, 0.5644], ["Ti", 0.3204, 0.1347, 0.8677], ["O", 0.4614, 0.1263, 0.8523], ["O", 0.7859, 0.685, 0.5923], ["O", 0.4985, 0.4095, 0.6685], ["Ti", 0.5314, 0.2566, 0.8936], ["Ti", 0.1539, 0.7004, 0.8107], ["O", 0.7893, 0.131, 0.7584], ["O", 0.1518, 0.095, 0.7667], ["O", 0.9858, 0.6973, 0.7046], ["O", 0.1212, 0.0901, 0.9892], ["Ti", 0.4805, 0.9822, 0.6143], ["O", 0.4532, 0.2751, 0.593], ["Ti", 0.8655, 0.8039, 0.5869], ["Ti", 0.137, 0.9107, 0.577], ["O", 0.5067, 0.4067, 0.7695], ["Ti", 0.6528, 0.61, 0.5765], ["O", 0.6666, 0.7927, 0.8707], ["Ti", 0.6907, 0.8616, 0.8128], ["Ti", 0.229, 0.5857, 0.7194], ["Ti", 0.246, 0.2106, 0.7604], ["O", 0.3448, 0.4335, 0.5151], ["O", 0.1449, 0.9177, 0.9326], ["O", 0.2473, 0.1995, 0.8234], ["O", 0.7951, 0.6531, 0.7458], ["O", 0.1932, 0.7026, 0.6881], ["O", 0.3301, 0.3561, 0.9785], ["Ti", 0.3198, 0.164, 0.5958], ["O", 0.7997, 0.9355, 0.6149], ["O", 0.7306, 0.4879, 0.9401], ["O", 0.3461, 0.8091, 0.8913], ["Ti", 0.443, 0.5097, 0.8526], ["O", 0.8243, 0.6361, 0.867], ["O", 0.4919, 0.7473, 0.7398], ["O", 0.8353, 0.839, 0.8083], ["Ti", 0.751, 0.5005, 0.7325], ["O", 0.3976, 0.0933, 0.6504], ["O", 0.1167, 0.1201, 0.8902], ["O", 0.8294, 0.0878, 0.8577], ["O", 0.9457, 0.9379, 0.976], ["O", 0.2531, 0.2172, 0.547], ["Ti", 0.5163, 0.4143, 0.6082], ["O", 0.6068, 0.557, 0.875], ["O", 0.3825, 0.8709, 0.6011], ["O", 0.9632, 0.0942, 0.6716], ["Ti", 0.5741, 0.1937, 0.5755], ["Ti", 0.2055, 0.3241, 0.6754], ["O", 0.7838, 0.2919, 0.8159], ["O", 0.884, 0.367, 0.9825], ["Ti", 0.1092, 0.1485, 0.5512], ["O", 0.1288, 0.2264, 0.7091], ["O", 0.7126, 0.4905, 0.7995], ["O", 0.6806, 0.7911, 0.6859], ["O", 0.5679, 0.9157, 0.5617], ["Ti", 0.6413, 0.938, 0.7009], ["O", 0.2083, 0.5072, 0.9439], ["Ti", 0.4967, 0.7833, 0.8874], ["O", 0.2032, 0.881, 0.5314], ["O", 0.0016, 0.4365, 0.8127], ["Ti", 0.1628, 0.447, 0.8164], ["Ti", 0.8644, 0.4231, 0.9305], ["O", 0.6498, 0.0097, 0.8188], ["Ti", 0.7118, 0.9825, 0.5699], ["O", 0.6724, 0.8714, 0.7548]]}, "structure_after_r2scan": {"lattice_angstrom": [[12.219, 0.0, 0.0], [0.0, 12.219, 0.0], [0.0, 0.0, 31.331]], "sites_fractional": [["In", 0.0321, 0.985, 0.4861], ["In", 0.2741, 0.289, 0.4833], ["In", 0.0222, 0.532, 0.4794], ["In", 0.2697, 0.7452, 0.4869], ["In", 0.4717, 0.0066, 0.5013], ["In", 0.7229, 0.1922, 0.4859], ["In", 0.5164, 0.5056, 0.4897], ["In", 0.7307, 0.7608, 0.4861], ["As", 0.1242, 0.3825, 0.4365], ["As", 0.374, 0.1302, 0.4413], ["As", 0.1364, 0.8595, 0.4337], ["As", 0.3907, 0.6215, 0.437], ["As", 0.6374, 0.3681, 0.4432], ["As", 0.8814, 0.1064, 0.4415], ["As", 0.6128, 0.8971, 0.4417], ["As", 0.8682, 0.6379, 0.4393], ["In", 0.9961, 0.2461, 0.3918], ["In", 0.2516, 0.0046, 0.3906], ["In", 0.9971, 0.7494, 0.3882], ["In", 0.256, 0.5052, 0.3894], ["In", 0.5047, 0.252, 0.3921], ["In", 0.7485, 0.9969, 0.3899], ["In", 0.506, 0.7581, 0.391], ["In", 0.7503, 0.4992, 0.3914], ["As", 0.125, 0.125, 0.3412], ["As", 0.375, 0.375, 0.3412], ["As", 0.125, 0.625, 0.3412], ["As", 0.375, 0.875, 0.3412], ["As", 0.625, 0.125, 0.3412], ["As", 0.875, 0.375, 0.3412], ["As", 0.625, 0.625, 0.3412], ["As", 0.875, 0.875, 0.3412], ["In", 0.0, 0.0, 0.2925], ["In", 0.25, 0.25, 0.2925], ["In", 0.0, 0.5, 0.2925], ["In", 0.25, 0.75, 0.2925], ["In", 0.5, 0.0, 0.2925], ["In", 0.75, 0.25, 0.2925], ["In", 0.5, 0.5, 0.2925], ["In", 0.75, 0.75, 0.2925], ["As", 0.125, 0.375, 0.2437], ["As", 0.375, 0.125, 0.2437], ["As", 0.125, 0.875, 0.2437], ["As", 0.375, 0.625, 0.2437], ["As", 0.625, 0.375, 0.2437], ["As", 0.875, 0.125, 0.2437], ["As", 0.625, 0.875, 0.2437], ["As", 0.875, 0.625, 0.2437], ["In", 0.0, 0.25, 0.195], ["In", 0.25, 0.0, 0.195], ["In", 0.0, 0.75, 0.195], ["In", 0.25, 0.5, 0.195], ["In", 0.5, 0.25, 0.195], ["In", 0.75, 0.0, 0.195], ["In", 0.5, 0.75, 0.195], ["In", 0.75, 0.5, 0.195], ["As", 0.125, 0.125, 0.1462], ["As", 0.375, 0.375, 0.1462], ["As", 0.125, 0.625, 0.1462], ["As", 0.375, 0.875, 0.1462], ["As", 0.625, 0.125, 0.1462], ["As", 0.875, 0.375, 0.1462], ["As", 0.625, 0.625, 0.1462], ["As", 0.875, 0.875, 0.1462], ["In", 0.0062, 0.9929, 0.0963], ["In", 0.2508, 0.2499, 0.0988], ["In", 0.9954, 0.5038, 0.0977], ["In", 0.247, 0.7503, 0.0981], ["In", 0.5029, 0.0, 0.0954], ["In", 0.7512, 0.2468, 0.0977], ["In", 0.5025, 0.4964, 0.0966], ["In", 0.7498, 0.7507, 0.0965], ["As", 0.1249, 0.3787, 0.0525], ["As", 0.3758, 0.1308, 0.0487], ["As", 0.1104, 0.8481, 0.0469], ["As", 0.3781, 0.6322, 0.0484], ["As", 0.6115, 0.3542, 0.0483], ["As", 0.8852, 0.1305, 0.051], ["As", 0.6311, 0.8752, 0.0431], ["As", 0.87, 0.6236, 0.0457], ["In", 0.0201, 0.2467, 0.0011], ["In", 0.2463, 0.9867, 0.0136], ["In", 0.9532, 0.7528, 0.9853], ["In", 0.2601, 0.4931, 0.0063], ["In", 0.4702, 0.266, 0.9905], ["In", 0.7773, 0.9968, 0.0017], ["In", 0.4911, 0.7574, 0.9963], ["In", 0.7244, 0.4996, 0.0073], ["O", 0.8719, 0.4034, 0.5987], ["O", 0.9512, 0.8332, 0.6367], ["O", 0.5704, 0.2009, 0.6933], ["Ti", 0.7609, 0.3857, 0.6314], ["O", 0.2581, 0.2839, 0.6247], ["O", 0.6354, 0.7059, 0.7971], ["O", 0.1309, 0.5919, 0.8524], ["O", 0.4572, 0.8982, 0.8064], ["Ti", 0.8024, 0.1439, 0.9022], ["Ti", 0.4366, 0.1464, 0.7019], ["O", 0.8049, 0.2537, 0.6679], ["Ti", 0.6171, 0.3437, 0.795], ["O", 0.341, 0.6635, 0.5472], ["O", 0.4945, 0.1438, 0.9421], ["O", 0.1524, 0.5692, 0.771], ["Ti", 0.4348, 0.784, 0.5611], ["O", 0.5274, 0.0226, 0.7337], ["O", 0.4219, 0.8365, 0.5058], ["O", 0.3756, 0.1221, 0.7599], ["Ti", 0.7307, 0.1339, 0.8096], ["O", 0.956, 0.1234, 0.9236], ["Ti", 0.3023, 0.5153, 0.5585], ["O", 0.8876, 0.8817, 0.7167], ["O", 0.1164, 0.1361, 0.4937], ["O", 0.1818, 0.4683, 0.6852], ["O", 0.3864, 0.4846, 0.6027], ["Ti", 0.0624, 0.6518, 0.562], ["O", 0.737, 0.1013, 0.5454], ["O", 0.0666, 0.6951, 0.9417], ["Ti", 0.5641, 0.4989, 0.9302], ["O", 0.1124, 0.2868, 0.943], ["Ti", 0.6966, 0.6014, 0.8331], ["O", 0.3975, 0.9145, 0.9832], ["Ti", 0.0248, 0.4088, 0.5857], ["O", 0.3638, 0.5572, 0.7209], ["Ti", 0.978, 0.2305, 0.685], ["O", 0.6982, 0.343, 0.7364], ["O", 0.2665, 0.7518, 0.7842], ["O", 0.6457, 0.6336, 0.5143], ["O", 0.8824, 0.2917, 0.8945], ["O", 0.7995, 0.7306, 0.9521], ["O", 0.008, 0.7451, 0.7878], ["O", 0.1403, 0.3659, 0.8711], ["Ti", 0.6316, 0.7158, 0.7311], ["O", 0.6617, 0.2022, 0.8805], ["Ti", 0.4932, 0.0459, 0.7918], ["O", 0.9815, 0.515, 0.5437], ["Ti", 0.2381, 0.3554, 0.9243], ["O", 0.0223, 0.6053, 0.6191], ["O", 0.9057, 0.8491, 0.8874], ["O", 0.0405, 0.3283, 0.6463], ["O", 0.3384, 0.2625, 0.897], ["O", 0.5437, 0.3475, 0.935], ["O", 0.7732, 0.8634, 0.5388], ["O", 0.1164, 0.8088, 0.851], ["Ti", 0.4395, 0.0027, 0.9379], ["O", 0.4431, 0.6684, 0.8363], ["O", 0.5153, 0.9183, 0.6592], ["Ti", 0.9245, 0.3085, 0.7947], ["O", 0.5656, 0.5548, 0.9825], ["O", 0.9582, 0.7474, 0.5473], ["O", 0.5354, 0.6972, 0.5896], ["O", 0.6039, 0.0712, 0.6077], ["Ti", 0.0289, 0.01, 0.9503], ["Ti", 0.0932, 0.5793, 0.9111], ["O", 0.14, 0.6379, 0.5101], ["O", 0.0092, 0.2118, 0.8266], ["O", 0.3256, 0.26, 0.7065], ["O", 0.5654, 0.1729, 0.5113], ["O", 0.5052, 0.712, 0.9329], ["Ti", 0.8735, 0.9598, 0.6672], ["Ti", 0.7161, 0.2011, 0.7098], ["O", 0.8058, 0.4686, 0.6817], ["O", 0.5576, 0.4791, 0.553], ["O", 0.2116, 0.068, 0.5912], ["Ti", 0.0592, 0.7193, 0.6509], ["O", 0.1653, 0.4825, 0.578], ["O", 0.5896, 0.1947, 0.791], ["O", 0.1357, 0.7737, 0.5966], ["O", 0.7443, 0.0654, 0.9437], ["Ti", 0.7918, 0.757, 0.8973], ["Ti", 0.1132, 0.0875, 0.818], ["O", 0.1846, 0.3487, 0.7708], ["O", 0.6078, 0.5588, 0.7159], ["O", 0.0044, 0.9849, 0.8203], ["O", 0.3076, 0.4718, 0.8277], ["Ti", 0.4811, 0.4703, 0.7147], ["O", 0.6575, 0.298, 0.5975], ["Ti", 0.9683, 0.8523, 0.8343], ["Ti", 0.044, 0.2461, 0.8877], ["Ti", 0.4145, 0.7606, 0.7893], ["O", 0.2346, 0.9949, 0.8371], ["O", 0.0478, 0.9983, 0.554], ["O", 0.4281, 0.0823, 0.5629], ["O", 0.7339, 0.0267, 0.6844], ["O", 0.9355, 0.2862, 0.7374], ["O", 0.3099, 0.0253, 0.9113], ["O", 0.9697, 0.5029, 0.9178], ["O", 0.5194, 0.9217, 0.9033], ["Ti", 0.9038, 0.7487, 0.7413], ["O", 0.526, 0.3619, 0.8471], ["O", 0.655, 0.4981, 0.6197], ["O", 0.4152, 0.5016, 0.9051], ["Ti", 0.2218, 0.8985, 0.8823], ["O", 0.0378, 0.279, 0.5601], ["Ti", 0.3052, 0.1366, 0.8651], ["O", 0.4511, 0.1241, 0.8494], ["O", 0.7715, 0.6827, 0.5921], ["O", 0.4995, 0.4001, 0.6662], ["Ti", 0.5247, 0.2422, 0.8884], ["Ti", 0.143, 0.695, 0.8088], ["O", 0.7794, 0.1244, 0.7559], ["O", 0.144, 0.0914, 0.7627], ["O", 0.982, 0.6855, 0.7023], ["O", 0.108, 0.0858, 0.9894], ["Ti", 0.4661, 0.9829, 0.6127], ["O", 0.4569, 0.2747, 0.5876], ["Ti", 0.8548, 0.7982, 0.5863], ["Ti", 0.1797, 0.9143, 0.5754], ["O", 0.5007, 0.4008, 0.7658], ["Ti", 0.6424, 0.6077, 0.5742], ["O", 0.6576, 0.7922, 0.8687], ["Ti", 0.6841, 0.8564, 0.8108], ["Ti", 0.2186, 0.5839, 0.7157], ["Ti", 0.2389, 0.208, 0.7561], ["O", 0.3476, 0.4343, 0.5116], ["O", 0.1271, 0.9179, 0.9278], ["O", 0.2463, 0.1976, 0.8173], ["O", 0.7859, 0.6483, 0.7422], ["O", 0.1879, 0.6996, 0.6821], ["O", 0.3246, 0.3533, 0.9751], ["Ti", 0.3262, 0.1785, 0.5923], ["O", 0.7904, 0.9323, 0.6139], ["O", 0.7277, 0.4747, 0.9385], ["O", 0.3348, 0.8077, 0.887], ["Ti", 0.4359, 0.5057, 0.8498], ["O", 0.8186, 0.6361, 0.8633], ["O", 0.4814, 0.7372, 0.7395], ["O", 0.8276, 0.8368, 0.8057], ["Ti", 0.7426, 0.4958, 0.7296], ["O", 0.3932, 0.0977, 0.6473], ["O", 0.137, 0.1338, 0.8815], ["O", 0.8184, 0.075, 0.8525], ["O", 0.9273, 0.9246, 0.9791], ["O", 0.2534, 0.2279, 0.5443], ["Ti", 0.5183, 0.4107, 0.6061], ["O", 0.6002, 0.5543, 0.8726], ["O", 0.3525, 0.8801, 0.5945], ["O", 0.9538, 0.0829, 0.6695], ["Ti", 0.5781, 0.1867, 0.5711], ["Ti", 0.1929, 0.324, 0.6718], ["O", 0.7763, 0.2861, 0.8125], ["O", 0.8883, 0.3544, 0.9819], ["Ti", 0.1151, 0.1488, 0.5497], ["O", 0.1231, 0.2174, 0.704], ["O", 0.7054, 0.4847, 0.7965], ["O", 0.6648, 0.7859, 0.6831], ["O", 0.5546, 0.909, 0.5637], ["Ti", 0.6252, 0.9319, 0.6988], ["O", 0.2012, 0.5047, 0.9415], ["Ti", 0.4874, 0.7812, 0.8852], ["O", 0.2155, 0.8845, 0.5246], ["O", 0.9934, 0.4297, 0.8082], ["Ti", 0.1556, 0.4433, 0.8125], ["Ti", 0.8616, 0.4091, 0.9308], ["O", 0.6363, 0.004, 0.8148], ["Ti", 0.6984, 0.9762, 0.571], ["O", 0.6601, 0.8654, 0.7525]]}, "definitions": "The barrier for holes is the channel's valence edge less the insulator's, and that for electrons is the insulator's conduction edge less the channel's. By our own rule, the glass's valence edge passes over one filled level for every 20 anions, which in oxides usually puts it 0.2 to 0.7 eV under the highest, and with nitrogen can put it further. Its conduction edge passes over up to as many empty levels that are spread over fewer than ten atoms.", "run_times": ["r²SCAN and HSE06 on the channel's crystal in our DFT code (8 atoms): 52 s on 16 vCPUs (AMD EPYC).", "melt, quench and vibrations of the glass with PET-MAD, 6 runs (105 atoms): 1,273 to 3,228 s each on 4 vCPUs (AMD EPYC, Intel Xeon).", "r²SCAN relaxation of the glass in our DFT code, 6 runs (105 atoms): 143 to 1,404 s each on 16 vCPUs (AMD EPYC, Intel Xeon).", "levels of the glass in our DFT code, once with HSE06 and twice with dielectric-dependent PBE0, 6 runs (105 atoms): 282 to 732 s each on 16 vCPUs (AMD EPYC).", "melt and quench of the insulator on the channel with PET-MAD, 10 runs (256 atoms): 581 to 4,197 s each on 16 vCPUs (AMD EPYC, Intel Xeon).", "r²SCAN relaxation of the stack in our DFT code, 10 runs (256 atoms): 304 to 1,620 s each on 16 vCPUs (AMD EPYC, Intel Xeon)."]}